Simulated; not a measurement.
{"step": "AlCl* + H* → Al* + HCl*", "face": "Al₃Sc(111)", "about": "Part of a network of reactions for the thermal atomic layer deposition of Al3Sc on itself. The slab was cut from the crystal at rev-vdW-DF2's lattice (a = 4.094 Å), and is 7.3 Å thick, with its lowest 50% of atoms held and Al and Sc outermost. In rev-vdW-DF2 it had the lowest surface energy of 9 endings of 5 low-index faces that aren't polar, each in its smallest cell, at chemical potentials midway between those of the film's equilibria with its two neighbouring solids. In rev-vdW-DF2's tests of this slab with Cl, CO and an adatom, a finer k-mesh than the energies' moved an energy of adsorption by up to 0.03 eV (2.3%), a wider cell (where the site was the same) by 0.04 eV (2.8%), and more held layers by 0.11 eV (7.6%), where the percentages are of those energies' mean size.", "method": "Plane-wave PAW DFT in our DFT code. rev-vdW-DF2 made the structures and vibrations, from starts that learned potentials proposed, and r²SCAN+rVV10, optB88-vdW and RPBE are single points on those structures. optB88-vdW is close kin to rev-vdW-DF2, so their agreement shows little, and RPBE has no dispersion, so it binds large fragments too weakly. A star marks what is adsorbed. Each fragment is alone in its cell on a clean face, where a film that grows is crowded and rough. Energies are electronic, with no zero-point energy unless they say so. The slab is Al48Sc16, with its lowest 32 atoms held, in a cell of 1.16 nm² by 25 Å, with a dipole correction. Its k-mesh is 2×2 shifted for structures and 3×3 shifted for energies, which are extrapolated from a Gaussian smearing of 0.2 eV. Each energy had a search for lower electronic states. rev-vdW-DF2's also tested for a magnet, and the other methods have spin only where it found one. Wavenumbers are with the slab held still, so by the reduced mass the stretch of a bond to one of its atoms is too low, by up to about half where that atom is much the lighter. Reactants and products are each at their lowest found, and apart, from runs that aren't among those timed here. Atoms count as bonded within 1.22 times the sum of their covalent radii plus 0.1 Å, and hollows of different stacking aren't told apart.", "search": "The learned potential PET-MAD began 36 scans and 80 guesses with the bonds half made, and refined the lowest. Another learned potential climbed from 32 copies of the lowest tops. DFT tried 2 of the lowest paths, and a lower one may exist. Moves between sites and conformers are taken to be faster than the step. One calculator jumped between all these structures, which is the likely cause of any warning on its trajectory's energy.", "known_errors": ["Against 15 barriers of small molecules on Ru, Rh, Ir and NiAl, derived from measurements (three are those of functionals that match molecular beams, one of them RPBE), the mean absolute error was 0.41 eV (46% of the mean size) in rev-vdW-DF2, 0.50 (55%) in r²SCAN+rVV10, 0.35 (39%) in optB88-vdW and 0.16 (18%) in RPBE. On average rev-vdW-DF2 put the 7 from the gas 0.56 eV (77%) too low, the 5 splittings on the surface 0.29 eV (31%) too low and the 3 recombinations 0.28 eV (22%) too high. In rev-vdW-DF2, 29 differences between them of over 0.2 eV (0.87 on average) were 58% off, and 86% had the right sign. So rev-vdW-DF2 missed our pass mark (0.2 eV and 25%, with differences under 50% off and 85% right in sign). RPBE met it. Trends between faces are barely tested. No measured case had a halogen, a precursor or a large ligand, or was on Mo or a silicide.", "In all 26 whole reactions that were checked against tabulated enthalpies (of metal halides, carbonyls and RuO₄), all four methods put the way from the gaseous precursor to the film too far uphill, by a mean 1.6 to 1.9 eV a molecule (47% to 57% of the mean size). Their spread doesn't show this error, and how it's shared among the steps is unknown.", "A random 162 steps were searched again on PET-MAD alone, about three times as hard and from another seed. In rev-vdW-DF2 its top was over 0.1 eV lower (about 14% of a typical barrier) in 24, and that much higher in 11. Only 10 of the lower ones were converged saddles that lead to the products, and those were at most 0.5 eV lower.", "As a test of the program alone, VASP made r²SCAN+rVV10 single points on the same structures for 1099 steps of smaller fragments without spin. Its barriers differed from our DFT code's by a mean 0.004 eV (0.6% of their mean size), and by at most 0.03."], "outcome": "On the lowest proposed path DFT couldn't converge this step's saddle, so the barrier is only an estimate, which may be too high or too low. The top is no stationary point: DFT relaxed it with its reacting coordinates held where PET-MAD's path was highest, and with springs on any other bond within the adsorbate that was about to part. ", "reaction_energy_eV": {"rev-vdW-DF2": 1.73, "r²SCAN+rVV10": 1.9, "optB88-vdW": 1.78, "RPBE": 1.85, "range": "0.17 eV, 9% of their mean size (0.17 eV without RPBE)", "signs": "agree"}, "in_rev-vdW-DF2": {"apart": {"AlCl*": "Al to 3 Al", "H*": "H to 2 Al and 1 Sc", "Al*": "Al to 3 Al", "HCl*": "Cl to 1 Sc"}, "at_the_top": {"bonds_to_the_slab_Å": {"Al1–Al(s)": [2.56, 2.61, 2.62], "Cl2–Sc(s)": [2.89]}, "own_bonds_Å": {"Cl2–H3": 1.33}, "bader_charge_e": -0.11, "bader_charges_e": {"Al1": 0.07, "Cl2": -0.39, "H3": 0.2}, "work_function_eV": {"clean": 4.43, "with_it": 4.4}, "d_band_centre_of_the_bonded_atoms_when_clean_eV": 1.95, "largest_move_of_a_slab_atom_Å": 0.32, "wavenumbers_cm-1": "378i 73i 53 82 172 190 217 246 2227", "structure_Å": "Al1 0.00 0.00 1.62; Cl2 -3.37 -2.20 2.81; H3 -3.07 -3.20 1.98; Al(s) -0.16 -1.95 -0.11; Al(s) -1.79 0.88 -0.08; Al(s) 1.56 0.93 -0.19; Sc(s) -3.04 -1.73 -0.03"}}, "run_times": ["a search for a fragment's poses with the learned potential PET-MAD (66 atoms): 175 s on 16 vCPUs (AMD EPYC).", "a search for a step's saddles with the learned potential PET-MAD (67 atoms): 3,686 s on 16 vCPUs (AMD EPYC).", "rev-vdW-DF2 search for a saddle and its ends in our DFT code, with the learned potential PET-MAD choosing the steps, 2 runs (67 atoms): 485 to 486 s each on 16 vCPUs (AMD EPYC).", "rev-vdW-DF2 relaxation of a slab in our DFT code (64 atoms): 17 s on 16 vCPUs (AMD EPYC).", "rev-vdW-DF2 single point on a slab in our DFT code, with a search for lower electronic states, 3 runs (64 to 67 atoms): 14 to 219 s each on 16 vCPUs (AMD EPYC).", "r²SCAN+rVV10 single point on a slab in our DFT code, with a search for lower electronic states, 2 runs (64 to 67 atoms): 59 to 165 s each on 16 vCPUs (AMD EPYC).", "optB88-vdW single point on a slab in our DFT code, with a search for lower electronic states, 2 runs (64 to 67 atoms): 23 to 32 s each on 16 vCPUs (AMD EPYC).", "RPBE single point on a slab in our DFT code, with a search for lower electronic states, 2 runs (64 to 67 atoms): 12 to 27 s each on 16 vCPUs (AMD EPYC).", "searches for saddles and their ends with a learned potential, and not DFT (67 atoms): 27 s on one shared H100.", "rev-vdW-DF2 force constants of an adsorbate by finite differences in our DFT code (67 atoms): 217 s on 16 vCPUs (AMD EPYC)."]}